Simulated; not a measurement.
{"formula": "CrMnGaC", "space_group": "R3m", "property": "relaxed structure and formation energy", "method": {"name": "r²SCAN", "program": "dft", "known_error": "On magnetic metals in our tests, it missed measured formation enthalpies by 0.08 eV per atom and volumes by 2% on average. Its competing phases and elements may have used any of our builds. Put on one zero, their energies agreed within 0.13 meV per atom in nine of ten, but about one magnetic run in fifty ended in another state."}, "notes": ["A learned potential took the relaxation's first steps, and DFT finished it. No distortion of lower symmetry was looked for, except any that an order of spins or orbitals brings, so the crystal may be unstable against one.", "The hull is built from a list of measured and predicted phases of these elements, in the same method. Most of those were relaxed by a learned potential and then loosely by DFT, which in a few left the potential's cell as it was.", "In our tests the cohesive energies of 22 transition metals missed by 0.4 eV per atom on average, and a compound carries its elements' errors in proportion.", "The states at the Fermi level are averaged over about 0.1 eV.", "Our list of phases has no other structure of this formula, so none was compared.", "r²SCAN puts the magnetic metals Cr, Fe and Co too low in energy beside many of their compounds, so one that has been made can seem unstable, most of all where that element is among its competing phases. In our tests, the formation energies of CoSb, Co₂P, Zr₂Co, HfCo₂, FeGe, FeSi and Cr₃Si lay about 0.1 to 0.2 eV per atom above measured ones, but those of Pt's alloys with Cr or Fe (CrPt₃, FePt, FePt₃ and Fe₃Pt) lay about as far below.", "r²SCAN can give a metal moments that are too large, or that the real one lacks, and can choose the wrong order."], "caution": "Some of these results are doubtful; see the notes after them.", "values": {"formation_energy_eV_per_atom": -0.101, "energy_above_hull_meV_per_atom": 38, "cohesive_energy_eV_per_atom": 4.39, "band_gap_eV": 0.0, "states_at_fermi_level_per_eV_per_atom": 0.29, "unenhanced_sommerfeld_coefficient_mJ_per_K2_per_mol_of_atoms": 0.69, "density_g_per_cm3": 6.87, "volume_Å3_per_atom": 11.39, "magnetic_order": "antiferromagnetic", "kind_of_order_is_decided_in_this_method": false, "net_moment_μB_per_formula_unit": 0.0, "dimensions_of_bonding": 3, "is_polar": true, "nearest_neighbours_Å": {"Cr–C": 1.95, "Mn–C": 2.01, "Cr–Ga": 2.65}, "neighbours": {"Cr": "3 C at 1.95 Å, 3 Ga at 2.65 Å, 3 Mn at 2.69 Å and 6 Cr at 2.91 Å", "Mn": "3 C at 2.01 Å, 3 Ga at 2.66 Å, 3 Cr at 2.69 Å and 6 Mn at 2.91 Å", "Ga": "3 Cr at 2.65 Å, 3 Mn at 2.66 Å and 6 Ga at 2.91 Å", "C": "3 Cr at 1.95 Å and 3 Mn at 2.01 Å [CCr₃Mn₃ octahedron, angles 86 to 96°]"}, "lowest_mixture_of_other_formulas": [{"formula": "Cr2GaC", "space_group": "P6_3/mmc", "share_of_atoms": 0.5, "formation_energy_eV_per_atom": -0.105, "structure_is_from": "the Materials Project"}, {"formula": "Mn2GaC", "space_group": "P6_3/mmc", "share_of_atoms": 0.5, "formation_energy_eV_per_atom": -0.173, "structure_is_by_analogy": true}], "energy_above_that_mixture_meV_per_atom": 38}, "structure": {"cell": {"a": 2.91, "c": 18.644}, "sites": [["Cr", "3a", 0, 0, 0], ["Mn", "3a", 0, 0, 0.2204], ["Ga", "3a", 0, 0, 0.7762], ["C", "3a", 0, 0, 0.6131]], "relaxed_in": "r²SCAN", "before_relaxation": {"source": "a calculated one from the Alexandria database", "space_group": "R3m", "cell": {"a": 2.886, "c": 18.713}, "sites": [["Cr", "3a", 0, 0, 0], ["Mn", "3a", 0, 0, 0.2213], ["Ga", "3a", 0, 0, 0.7778], ["C", "3a", 0, 0, 0.6097]]}}, "notes_on_the_results": {"notes": ["Through its 3 C, Cr shares edges with 3 Mn, and corners with 6 Cr (Cr–C–Cr 96°) and 3 Mn. Through its 3 C, Mn shares edges with 3 Cr, and corners with 3 Cr and 6 Mn (Mn–C–Mn 93°). That count leaves out Ga.", "The formation energy is relative to antiferromagnetic bcc Cr, antiferromagnetic δ-Mn (lower in r²SCAN than its usual form), α-Ga and graphite.", "The magnetic order is undecided, since the lowest states are too close to rank with confidence.", "It has no gap, as the valence and conduction bands overlap, by at least 0.25 eV."]}, "run_times": {"relaxation_and_ground_state": ["The learned potential PET-OMat, first guess at the structure, which DFT may not use (4 atoms): 7 s on 4 vCPUs (AMD EPYC).", "r²SCAN single point, 16 runs: from 8 s (4 atoms, 784 k-points, light settings) to 40 s (8 atoms, 392 k-points, spin-polarised, light settings) on 4 vCPUs (Intel Xeon), summing to 5.1 min.", "r²SCAN single point, 8 runs (spin-polarised): from 5 s (8 atoms, 392 k-points, light settings) to 36 s (16 atoms, 256 k-points, light settings) on 16 vCPUs, summing to 2.6 min.", "r²SCAN relaxation, 2 runs (4 atoms, 1,024 k-points, spin-polarised, 7 steps): 30 to 35 s each on 4 vCPUs (Intel Xeon).", "r²SCAN relaxation, 6 runs (spin-polarised): from 14 s (8 atoms, 484 k-points, 8 steps) to 71 s (4 atoms, 5,776 k-points, 5 steps) on 16 vCPUs (Intel Xeon), summing to 3.6 min.", "r²SCAN single point with band energies, 4 runs (8 atoms, 2,888 k-points, spin-polarised): from 12 s (bands at 16 k-points) to 71 s (bands at 804 k-points) on 16 vCPUs, summing to 2.4 min.", "Together these used 2.7 vCPU-hours."]}}